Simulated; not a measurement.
{"formula": "Ac2ClF5", "space_group": "Immm", "property": "refractive index and optical absorption", "method": {"name": "r²SCAN by independent particles, moved to HSE06's gap, without excitons, local fields, phonons or spin–orbit coupling", "program": "dft", "known_error": "In our tests on 54 crystals with direct gaps over 1.2 eV, it missed the refractive index measured below the gap by 3% on average, while Abbe numbers were about a quarter too high, and absorption near the edge was often only half the measured."}, "notes": ["The onsets rest on HSE06's gap, which is too narrow in such halides, and leave out excitons, which lower a real edge and so take back part of that error. In our tests on five, that gap lay from 1.5 eV under the measured edge of absorption to 0.3 above it.", "The remaining notes are on the crystal's structure and ground state.", "The gap of a halide in r²SCAN is typically 25 to 35% too narrow, by our tests."], "structure": {"cell": {"a": 4.203, "b": 7.548, "c": 9.749}, "sites": [["Ac", "4i", 0, 0, 0.2591], ["Cl", "2b", 0, 0.5, 0.5], ["F", "2c", 0.5, 0.5, 0], ["F", "8l", 0, 0.3215, 0.1875]], "relaxed_in": "r²SCAN", "starting_structure": "a calculated one from the Alexandria database"}, "values": {"refractive_index_at_long_wavelengths": 1.62, "electronic_permittivity": 2.61, "refractive_index_at_589_nm": 1.63, "refractive_index_at_589_nm_by_polarisation": {"along a": 1.64, "along b": 1.6, "along c": 1.64}, "birefringence_at_long_wavelengths": 0.037, "birefringence_at_589_nm": 0.04, "abbe_number": 69, "onset_of_direct_absorption_at_1_per_μm_eV": 7.71, "onset_above_band_gap_eV": 0.28, "onset_of_direct_absorption_at_10_per_μm_eV": 8.19, "direct_absorption_at_589_nm_per_μm": 0, "efficiency_of_an_ideal_solar_cell_0.5_μm_thick_by_direct_absorption_percent": 0.0}, "ground_state": {"method": "r²SCAN", "program": "dft", "energy_above_hull_meV_per_atom": 51, "magnetic_order": "none"}, "notes_on_the_results": {"notes": ["Every transition is moved up by 0.80 eV, which makes the least direct gap 7.44 eV, as in HSE06. That is also its band gap, to within 0.02 eV.", "The transition across r²SCAN's least direct gap, at Γ, is weak: its Kane energy 2|p|²/m is 0.89 eV, as a mean over polarisations (0.00 along a, 2.7 along b and 0.00 along c). The first transition at that point whose mean Kane energy is 1 eV or more lies 0.29 eV higher.", "Some polarisation reaches 1 per μm at 7.48 eV, and at 7.82 eV all of them do, a spread of 0.34 eV. By axis, it is first reached at 7.73 eV along a, 7.48 eV along b and 7.82 eV along c.", "Up to 14 eV, the mean ε₂, smoothed by 0.1 eV, has peaks of 1.0 at 8.4 eV, 4.3 at 9.6 eV and 3.8 at 12.5 eV."]}, "run_times": {"this_property": ["HSE06 single point with band energies (8 atoms, 45 k-points, bands at 7 k-points): 16 s on 16 vCPUs (Intel Xeon).", "r²SCAN single point with independent-particle optics, 2 runs (8 atoms, 135 k-points): 28 s (1 k-point for the optics, 47 empty bands) and 2.6 min (60 empty bands, k·p interpolation between the k-points) on 4 vCPUs (Intel Xeon).", "Together these used 17 vCPU-minutes."]}}